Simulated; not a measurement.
{"formula": "ZnGe2VO6", "space_group": "P2_1/c", "property": "relaxed structure and formation energy", "method": {"name": "r²SCAN+U (U = 1 eV on V)", "program": "dft", "known_error": "On oxides and halides with a U in our tests, it missed measured formation enthalpies by 0.03 eV per atom and volumes by 1% on average. Its competing phases and elements may have used any of our builds. Put on one zero, their energies agreed within 0.13 meV per atom in nine of ten, but about one magnetic run in fifty ended in another state."}, "notes": ["A learned potential took the relaxation's first steps, and DFT finished it. No distortion of lower symmetry was looked for, except any that an order of spins or orbitals brings, so the crystal may be unstable against one.", "The hull is built from a list of measured and predicted phases of these elements, in the same method. Most of those were relaxed by a learned potential and then loosely by DFT, which in a few left the potential's cell as it was.", "The energies of the metals with a U, and of O₂, F₂ and Cl₂, each have a shift that is fitted to measured formation enthalpies.", "A label such as Ge1 counts that element's sites, in the structure's order.", "In our tests on oxides, the gap in r²SCAN with a U missed measured ones by 0.5 eV on average, and was about as often too wide as too narrow.", "r²SCAN+U can choose the wrong magnetic order, or give one to a crystal that really has none."], "caution": "Some of these results are doubtful; see the notes after them.", "structure": {"cell": {"a": 9.745, "b": 9.194, "c": 5.402, "beta": 103.34}, "sites": [["Zn", "4e", 0.2425, 0.0048, 0.4563], ["Ge", "4e", 0.0599, 0.1625, 0.822], ["Ge", "4e", 0.4531, 0.1575, 0.2562], ["V", "4e", 0.247, 0.6605, 0.4653], ["O", "4e", 0.1122, 0.1834, 0.1611], ["O", "4e", 0.1249, 0.6614, 0.7506], ["O", "4e", 0.1415, 0.0122, 0.7308], ["O", "4e", 0.3635, 0.6606, 0.18], ["O", "4e", 0.371, 0.5097, 0.7126], ["O", "4e", 0.3829, 0.2147, 0.5165]], "relaxed_in": "r²SCAN+U (U = 1 eV on V)", "before_relaxation": {"source": "a calculated one from the Materials Project", "space_group": "P2_1/c", "cell": {"a": 9.84, "b": 9.386, "c": 5.532, "beta": 102.78}, "sites": [["Zn", "4e", 0.2446, 0.0017, 0.4582], ["Ge", "4e", 0.0577, 0.1639, 0.8141], ["Ge", "4e", 0.454, 0.1591, 0.251], ["V", "4e", 0.2467, 0.6553, 0.4663], ["O", "4e", 0.1086, 0.1853, 0.1486], ["O", "4e", 0.1277, 0.6624, 0.7545], ["O", "4e", 0.1425, 0.0149, 0.7296], ["O", "4e", 0.362, 0.6629, 0.1806], ["O", "4e", 0.371, 0.5064, 0.714], ["O", "4e", 0.384, 0.2199, 0.5064]]}}, "values": {"formation_energy_eV_per_atom": -1.928, "energy_above_hull_meV_per_atom": 76, "band_gap_eV": 0.2, "gap_is_direct": true, "least_direct_gap_eV": 0.2, "density_g_per_cm3": 5.04, "volume_Å3_per_atom": 11.77, "magnetic_order": "antiferromagnetic", "kind_of_order_is_decided_in_this_method": true, "net_moment_μB_per_formula_unit": 0.0, "dimensions_of_bonding": 3, "is_polar": false, "nearest_neighbours_Å": {"Ge–O": 1.72, "Zn–O": 1.96, "V–O": 2.1}, "neighbours": {"Zn": "6 O at 1.96 to 2.43 Å [ZnO₆ octahedron, uneven bonds, angles 73 to 106°]", "Ge1 and Ge2": "4 O at 1.72 to 1.80 Å [GeO₄ tetrahedron, angles 97 to 118°]", "V": "6 O at 2.10 to 2.19 Å [VO₆ octahedron, angles 80 to 99°]", "O1 and O6": "2 Ge at 1.77 to 1.80 Å (122 to 128° apart) and 1 Zn at 2.35 to 2.43 Å", "O2 and O4": "1 Ge at 1.74 to 1.75 Å, 1 Zn at 2.07 to 2.12 Å and 2 V at 2.11 to 2.19 Å", "O3 and O5": "1 Ge at 1.72 Å, 1 Zn at 1.96 to 2.02 Å and 1 V at 2.10 to 2.14 Å"}, "shortest_distances_of_other_pairs_Å": {"Zn–Ge": 2.89, "Zn–V": 3.07, "Ge–Ge": 3.14, "V–V": 3.16, "Ge–V": 3.4}, "lowest_mixture_of_other_formulas": [{"formula": "GeO2", "space_group": "P4_2/mnm", "share_of_atoms": 0.45, "formation_energy_eV_per_atom": -1.917, "structure_is_from": "the Materials Project"}, {"formula": "ZnV2O4", "space_group": "I4_1/a", "share_of_atoms": 0.35, "formation_energy_eV_per_atom": -2.34, "structure_is_from": "the Materials Project"}, {"formula": "Zn2GeO4", "space_group": "P4_122", "share_of_atoms": 0.175, "formation_energy_eV_per_atom": -1.838, "structure_is_from": "Alexandria"}, {"formula": "Ge", "share_of_atoms": 0.025}], "energy_above_that_mixture_meV_per_atom": 76}, "notes_on_the_results": {"notes": ["Through its 6 O, Zn shares edges with 1 Ge and 3 V, and corners with 6 Ge. Through its 4 O, Ge1 shares corners with 4 Zn, 2 Ge (Ge–O–Ge 122°) and 3 V. Through its 4 O, Ge2 shares an edge with 1 Zn, and corners with 2 Zn, 2 Ge (Ge–O–Ge 128°) and 3 V. Through its 6 O, V shares edges with 3 Zn and 2 V, and corners with 6 Ge.", "The formation energy is relative to hcp Zn, diamond Ge, V's fitted energy and O₂'s fitted energy.", "Another structure of this formula, one from the Materials Project in space group C2/c, lies 6 meV per atom below the crystal. That structure has a formation energy of −1.933 eV per atom and 11.3 Å³ per atom, and is listed with 20 atoms in its primitive cell. On its own mesh of k-points, that structure's gap is 0.2 eV in r²SCAN+U (a full calculation may find another magnetic order, and a gap that differs by about 1 eV).", "The Zn₂GeO₄ in the mixture lies 8 meV per atom below a measured form, which is in space group R-3 (COD 9014631).", "Occupations of the d shells' natural orbitals, out of 1 for each spin, with U = 1 eV on V: V, majority 0.98 × 3, 0.14, 0.13 and minority 0.12, 0.11, 0.04 × 2, 0.03.", "The electrons with a U may settle in several states, and this is the lowest that a search found in this cell.", "The band gap is direct, at Γ."]}, "run_times": {"relaxation_and_ground_state": ["The learned potential PET-OMat, first guess at the structure, which DFT may not use (40 atoms): 10 s on 4 vCPUs (AMD EPYC).", "r²SCAN+U single point, 21 runs: from 10 s (40 atoms, 20 k-points, spin-polarised) to 2.5 min (40 atoms, 192 k-points, spin-polarised) on 16 vCPUs, summing to 19 min.", "r²SCAN+U single point, 2 runs (40 atoms, 12 k-points, spin-polarised, light settings): 70 to 75 s each on 4 vCPUs (Intel Xeon).", "r²SCAN+U search for the lowest filling of the orbitals, 2 runs (40 atoms, 6 k-points, spin-polarised, light settings): 55 s to 2.9 min each on 4 vCPUs (Intel Xeon).", "r²SCAN+U relaxation, 2 runs (40 atoms, spin-polarised, 6 steps): 58 s (84 k-points) and 2.9 min (54 k-points) on 16 vCPUs.", "r²SCAN+U single point with band energies, 2 runs (40 atoms, 84 k-points, spin-polarised): 51 s (bands at 6 k-points) and 1.9 min (bands at 106 k-points) on 16 vCPUs (AMD EPYC).", "Together these used 7.3 vCPU-hours."]}}